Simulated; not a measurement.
{"formula": "CaZnPb", "space_group": "P6_3mc", "property": "Seebeck coefficient against doping and temperature", "of": {"carriers": "holes"}, "method": {"name": "Boltzmann equation at a constant relaxation time, on r²SCAN's bands with spin–orbit coupling", "program": "The DFT code and BoltzTraP2 26.3.1", "known_error": "In our tests on six undoped semimetals at 300 K, it had the wrong sign in four, and missed the measured coefficients by 9 to 177 μV/K. In later tests with the DFT code on ScAs and WSi₂, whose bands overlap by over 1 eV, it had the right signs, and missed their small coefficients by up to 7 μV/K. Our only test on a doped crystal whose bands overlap by over 0.1 eV in r²SCAN was Cu₃SbSe₄, which is really a semiconductor, and there it missed measured coefficients by up to 340 μV/K."}, "notes": ["BoltzTraP2 interpolated the bands from 600 k-points that symmetry leaves distinct, and misses further points near the edges by about 5 meV.", "Each mass is that of one parabolic band with as many holes and the same conductivity or Seebeck coefficient. Those are of the holes alone, and count the undoped crystal's own among them.", "The values without an axis are for grains of all orientations side by side.", "While one sign of carrier conducts, the coefficient depends on how the relaxation time changes with energy, and not on its length. The second set of values has scattering in proportion to the density of states, which in doped crystals missed measurements by more, nearly always falling short, and sometimes had the wrong sign. Among undoped semimetals it had the measured sign in CoSi, NbP, NbAs, TaAs and ScAs, but on r²SCAN's bands not in Fe₂VAl.", "Doping only moves the Fermi level in the static crystal's bands, which is crude at 10²¹ per cm³. Phonon drag and polarons are left out, and whether the crystal can be so doped or so heated isn't calculated."], "caution": "Some of these results are doubtful; see the notes after them.", "structure": {"cell": {"a": 4.726, "c": 7.691}, "sites": [["Ca", "2a", 0, 0, 0], ["Zn", "2b", "1/3", "2/3", 0.1861], ["Pb", "2b", "1/3", "2/3", 0.7822]], "relaxed_in": "r²SCAN", "starting_structure": "a calculated one from the Materials Cloud three-dimensional crystals database, as copied in the data set Massive Atomic Diversity"}, "values": {"net_doping_per_cm3": [1e+18, 1e+19, 1e+20, 1e+21], "seebeck_coefficient_microvolt_per_K": {"300 K": [-30, -30, -29, 16], "600 K": [-54, -54, -50, 29], "900 K": [-66, -66, -60, 34]}, "seebeck_coefficient_with_scattering_by_density_of_states_microvolt_per_K": {"300 K": [3, 3, 2, 1], "600 K": [5, 5, 9, 4], "900 K": [9, 9, 13, 8]}, "seebeck_coefficient_by_axis_microvolt_per_K": {"a": {"300 K": [-36, -36, -35, 14], "600 K": [-64, -64, -61, 26], "900 K": [-79, -79, -75, 27]}, "c": {"300 K": [-1, 0, 1, 19], "600 K": [-5, -5, 1, 36], "900 K": [-6, -5, 3, 49]}}, "conductivity_over_relaxation_time_1e18_per_ohm_m_s": {"300 K": [57, 56, 51, 56], "600 K": [58, 58, 54, 56], "900 K": [62, 62, 58, 57]}, "conductivity_over_relaxation_time_by_axis_1e18_per_ohm_m_s": {"a": {"300 K": [70, 70, 63, 56], "600 K": [72, 72, 65, 56], "900 K": [76, 76, 70, 58]}, "c": {"300 K": [29, 29, 29, 55], "600 K": [30, 30, 30, 55], "900 K": [34, 34, 34, 56]}}, "undoped_seebeck_coefficient_microvolt_per_K": {"300 K": -30, "600 K": -54, "900 K": -66}, "undoped_seebeck_coefficient_with_scattering_by_density_of_states_microvolt_per_K": {"300 K": 3, "600 K": 5, "900 K": 9}, "undoped_seebeck_coefficient_by_axis_microvolt_per_K": {"a": {"300 K": -36, "600 K": -64, "900 K": -79}, "c": {"300 K": -1, "600 K": -5, "900 K": -6}}, "undoped_conductivity_over_relaxation_time_1e18_per_ohm_m_s": {"300 K": 57, "600 K": 58, "900 K": 62}, "undoped_conductivity_over_relaxation_time_by_axis_1e18_per_ohm_m_s": {"a": {"300 K": 71, "600 K": 73, "900 K": 76}, "c": {"300 K": 29, "600 K": 30, "900 K": 34}}, "undoped_carriers_of_each_sign_per_cm3": {"300 K": 3e+20, "600 K": 3.2e+20, "900 K": 3.7e+20}, "fermi_level_below_the_valence_band_top_eV": {"300 K": [0.32, 0.32, 0.34, 0.67], "600 K": [0.33, 0.33, 0.35, 0.67], "900 K": [0.35, 0.35, 0.37, 0.66]}, "conductivity_mass_in_electron_masses": {"300 K": [0.29, 0.3, 0.32, 0.5], "600 K": [0.31, 0.32, 0.34, 0.51], "900 K": [0.34, 0.34, 0.36, 0.51]}, "seebeck_mass_in_electron_masses": {"300 K": [0.089, 0.088, 0.094, 0.53], "600 K": [0.17, 0.17, 0.19, 0.51], "900 K": [0.25, 0.25, 0.26, 0.5]}, "highest_power_factor_over_relaxation_time_1e10_W_per_m_K2_s": {"300 K": 1.4, "600 K": 4.7, "900 K": 6.6}, "doping_at_that_power_factor_per_cm3": {"300 K": 1e+21, "600 K": 1e+21, "900 K": 1e+21}, "seebeck_coefficient_at_that_power_factor_microvolt_per_K": {"300 K": 16, "600 K": 29, "900 K": 34}, "overlap_of_these_bands_eV": 0.49}, "ground_state": {"method": "r²SCAN", "program": "dft", "energy_above_hull_meV_per_atom": 0, "magnetic_order": "none"}, "notes_on_the_results": {"notes": ["The undoped crystal's own electrons and holes change the coefficient by 10 μV/K or more up to 10²⁰ per cm³ at 300 K, up to 10²⁰ at 600 K and up to 10²¹ at 900 K, and the second set's often at heavier doping and lower temperature too. Those values, of which some even have their sign reversed, hang on the overlap, and on giving electrons and holes the same relaxation time. r²SCAN can close a real gap. HSE06 gives these bands no gap.", "The bands have an overlap of 0.49 eV, against an overlap of 0.58 eV without spin–orbit coupling. A narrow gap or an overlap can change much with the method, and these results with it.", "Within 0.3 eV of their top, the valence bands have maxima at a point near k = (0.04, 0.04, 0.02) (one valley, in one spin–orbit branch). Here k is in the reciprocal axes of the conventional cell. Valleys with a barrier of under 15 meV between them count as one. Where the coupling parts the spins, a valley that is named for a point may lie beside it.", "If the real crystal has a gap, even HSE06 may leave it too narrow or closed, since the structure was relaxed without one, which can move the bonds that set it.", "The undoped values hang on the overlap, and the coefficient above all on the assumption that electrons and holes have the same relaxation time. At 300, 600 and 900 K the two sets disagree even in its sign, so the bands alone don't settle it.", "The highest power factor is sought among the dopings of 10¹⁷ to 10²¹ per cm³ that give the coefficient the carriers' own sign, and leave the Fermi level within 0.5 eV of the overlap. At 300, 600 and 900 K it is still rising at one of those limits. At 300, 600 and 900 K its coefficient is under 100 μV/K in size, so the carriers' own conduction of heat would leave a poor thermoelectric.", "The remaining notes are on the crystal's structure and ground state.", "Learned potentials relaxed some other structures of this formula and put them higher, and DFT didn't calculate them, so one may still be lower.", "Spin–orbit coupling takes the ground state's density of states at the Fermi level from 0.10 to 0.13 per eV per atom."]}, "run_times": {"this_property": ["r²SCAN+SOC single point with band energies, 4 runs (6 atoms, 486 k-points): from 14 s (bands at 30 k-points) to 29 s (bands at 247 k-points) on 16 vCPUs (AMD EPYC), summing to 94 s.", "BoltzTraP2, band interpolation and Boltzmann transport (6 atoms, 16 bands, 600 irreducible k-points): 33 s on 4 vCPUs (AMD EPYC).", "BoltzTraP2, band interpolation and search for valleys (6 atoms, 16 bands, 600 irreducible k-points): 23 s on 4 vCPUs (AMD EPYC).", "Together these used 29 vCPU-minutes."]}}